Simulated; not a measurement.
{"material": "amorphous SiO₂/largely crystalline HfO₂ with an oxide layer of 75% Lu and 25% Rb", "family": "dipole layers between amorphous silica and largely crystalline hafnia", "design": {"dopant": "Rb", "codopant": "Lu", "share": 75}, "added_cations_1e14_per_cm2": {"Lu": 5.44, "Rb": 1.81}, "method": "Learned potentials made this structure. NEP89 quenched the two films, and PET-MAD relaxed them, and then, with every mass set to 25 u, melted the middle of the stack at 5000 K, held it at 3200 K for 4.5 ps, cooled it to 1400 K in 9 ps and then to 100 K, and relaxed it. r²SCAN at 500 eV (PAW, Γ point, dipole correction) then relaxed it for up to 12 steps, towards 0.12 eV/Å. Atoms tagged 0 stayed where the potentials put them, and those tagged 2 moved as one body. The undoped stacks' and crystalline oxides' values were calculated beforehand in the DFT code, with the same PAW files. A threshold shift is the vacuum step of a blank, which is the same stack with a layer of HfO₂, less this stack's.", "check_against_measurements": "This method missed its check: for six elements, differences between mean shifts were 0.32 V off, where 0.25 was allowed and predicting no change gives 0.44. That supports a large change's direction, and not its size. The other quantities are unchecked. No measured shift was compared for Lu. No measured shift was compared for Rb.", "limits": "There is no silicon channel, gate metal or fixed charge, and the layer was put at the interface by hand. The potentials have no explicit long-range electrostatics. PET-MAD's energies favour large dipoles more than r²SCAN's do, so it probably exaggerates differences between layers. The slab's free faces can set its gap. The melt's height is fixed by an assumed volume for each oxide, which the added thickness mostly repeats.", "note": "This is one small glass. Its step scatters from glass to glass by 0.6 to 1.2 V, depending on the layer, so only the mean of many is a prediction. A state's shares are as the DFT code divides it among the atoms, and another division would give other shares.", "zero_of_the_shifts": "The blank only adds HfO₂ to HfO₂, which should shift nothing, yet its vacuum step lies 0.26 ± 0.05 V from that of the stack with no layer, for an unknown cause. So the zero of these shifts is unsure by about that much, and those from the blank were mostly more negative than the measured ones.", "threshold_shift_of_all_cells_V": {"mean": -0.663, "standard_error": 0.092, "cells": 127, "mean_from_the_stack_with_no_layer": -0.401}, "r2SCAN": {"vacuum_step_hafnia_less_silica_eV": -1.972, "slab_gap_eV": 4.181, "highest_filled_state_shares": {"O": 0.91, "Si": 0.02, "Hf": 0.01, "Lu": 0.05, "Rb": 0.0}, "lowest_empty_state_shares": {"O": 0.4, "Si": 0.0, "Hf": 0.6, "Lu": 0.0, "Rb": 0.0}, "threshold_shift_V": 0.87, "largest_force_left_eV_per_angstrom": 0.102, "dopants": {"Lu": {"effective_coordination_number": 5.19, "oxygen_bond_angstrom": 2.193, "share_of_its_oxygens_on_Si": 0.44, "share_of_its_oxygens_on_Hf": 0.72}, "Rb": {"effective_coordination_number": 7.51, "oxygen_bond_angstrom": 3.091, "share_of_its_oxygens_on_Si": 0.83, "share_of_its_oxygens_on_Hf": 0.28}}, "Si_O_Si_bridges": 41, "oxygens_on_one_Si": 14, "O_O_bonds": 0}, "structure_from_the_learned_potentials": {"cell_angstrom": [10.5, 10.5, 29.0], "elements": "O Si O Si O O Si Si O Si O Si O O O O Si O O O O Si Si O O O Si O O O O O Si O O O O Si O O O O Si O O Si Si Si O O O Si O O Si O O O O O O Si Si O O O O O Si Si Si Si O O O O O Hf O Hf O Hf O O O O Hf O O O Hf O O O Hf Hf O O O O O Hf O O O Hf O O O O O Hf Hf Hf Hf Hf Hf O O Hf O O O O Hf Hf O Hf O O Hf O Hf O O O O Hf Hf Hf O O O O Lu O O Rb O Lu O Lu Lu O Rb O O O Lu O Lu O", "tags": "110001111000001110101000011001101010100010010100000011001001111111111100121211121111221212211211111221221222122112122122212212122222111122121211111111111111111111", "positions_angstrom": [[2.632, 9.938, 13.037], [6.318, 2.672, 10.936], [5.775, 4.204, 5.552], [0.482, 7.724, 6.196], [7.397, 4.171, 7.562], [2.576, 3.781, 10.032], [7.324, 0.158, 11.666], [3.058, 9.949, 14.602], [6.978, 3.892, 11.704], [7.151, 4.893, 6.116], [1.87, 5.605, 8.431], [2.647, 4.184, 8.441], [4.549, 8.046, 6.454], [10.038, 4.964, 7.427], [7.207, 2.495, 9.625], [2.454, 7.811, 10.825], [5.717, 7.195, 9.884], [0.224, 9.252, 5.651], [7.332, 7.701, 9.823], [6.677, 8.81, 7.566], [6.212, 1.333, 11.844], [1.114, 0.074, 6.104], [10.056, 5.0, 5.796], [2.691, 8.866, 8.357], [0.391, 0.531, 7.472], [3.848, 4.231, 12.452], [3.529, 3.228, 11.24], [0.072, 7.45, 7.771], [1.223, 1.496, 5.323], [10.226, 5.687, 9.968], [0.741, 0.725, 11.866], [8.544, 4.627, 5.292], [3.223, 8.851, 9.891], [0.797, 4.043, 5.316], [2.997, 1.92, 12.024], [3.434, 2.932, 5.607], [7.23, 10.18, 10.095], [5.918, 7.465, 7.085], [4.088, 4.281, 7.706], [10.306, 6.548, 5.314], [6.32, 7.269, 15.279], [8.363, 1.619, 7.657], [0.286, 5.98, 8.452], [10.311, 3.222, 11.311], [2.669, 10.062, 6.157], [7.855, 4.351, 12.986], [9.507, 0.617, 8.28], [7.537, 9.067, 8.912], [5.611, 6.534, 8.377], [2.092, 7.518, 6.144], [8.942, 9.605, 8.384], [4.738, 3.371, 6.51], [8.743, 0.963, 11.871], [10.009, 1.223, 9.663], [7.131, 2.637, 8.047], [1.788, 3.089, 7.569], [9.123, 5.233, 12.404], [5.706, 2.26, 7.28], [6.842, 6.506, 6.148], [5.63, 2.648, 15.333], [4.835, 8.604, 9.843], [10.051, 1.622, 11.204], [7.57, 6.936, 16.29], [5.132, 6.326, 11.061], [4.848, 2.936, 10.381], [3.798, 6.357, 14.201], [7.178, 9.554, 12.811], [2.885, 10.353, 10.448], [2.34, 0.473, 11.821], [10.413, 4.869, 11.435], [1.808, 2.898, 5.932], [3.081, 8.616, 6.791], [2.112, 1.072, 19.952], [2.028, 9.323, 23.704], [9.988, 8.484, 18.497], [5.528, 9.321, 23.7], [5.204, 8.304, 19.598], [0.353, 7.064, 19.484], [1.924, 8.352, 19.781], [3.779, 2.924, 23.267], [2.245, 0.635, 15.4], [7.475, 1.996, 19.564], [9.037, 0.508, 20.006], [2.099, 5.689, 19.998], [3.781, 4.393, 21.876], [7.28, 4.392, 21.885], [7.73, 2.476, 15.629], [2.037, 6.88, 23.649], [2.641, 3.191, 16.006], [0.278, 4.396, 21.888], [7.278, 2.919, 23.271], [6.874, 6.419, 17.757], [5.449, 0.541, 20.094], [9.028, 6.879, 23.656], [3.466, 7.259, 19.658], [3.97, 1.945, 19.623], [0.469, 5.877, 17.853], [3.333, 6.754, 17.706], [5.575, 5.751, 19.934], [2.032, 4.072, 23.696], [7.282, 1.667, 21.685], [5.647, 4.557, 18.228], [3.787, 6.922, 21.69], [0.271, 1.67, 21.69], [8.923, 6.096, 19.877], [5.531, 5.511, 22.173], [0.276, 9.642, 21.891], [7.281, 6.92, 21.694], [8.216, 8.476, 16.282], [3.777, 9.641, 21.884], [9.026, 4.071, 23.704], [4.008, 1.708, 15.984], [4.331, 7.233, 15.982], [3.78, 8.173, 23.277], [5.681, 9.873, 18.418], [0.278, 8.175, 23.284], [9.028, 5.512, 22.18], [5.802, 3.059, 19.75], [5.53, 1.628, 23.636], [7.279, 8.172, 23.281], [3.777, 1.667, 21.685], [10.43, 0.673, 17.717], [7.281, 9.639, 21.886], [5.53, 6.877, 23.65], [8.872, 9.859, 17.71], [0.277, 2.924, 23.274], [8.023, 0.54, 15.584], [5.529, 0.255, 22.167], [0.28, 6.922, 21.699], [9.026, 9.323, 23.708], [2.027, 0.259, 22.173], [5.526, 4.069, 23.697], [7.11, 7.164, 19.645], [3.814, 3.645, 18.557], [7.466, 8.95, 18.898], [9.55, 3.118, 16.2], [2.027, 1.632, 23.641], [9.027, 0.259, 22.174], [0.212, 1.684, 19.504], [2.031, 5.512, 22.174], [6.853, 5.161, 13.912], [9.025, 1.629, 23.648], [2.88, 8.514, 15.259], [9.134, 3.085, 19.519], [0.792, 2.017, 16.323], [4.813, 5.152, 16.447], [4.281, 0.974, 17.811], [0.444, 6.536, 14.78], [0.928, 3.101, 18.189], [4.967, 4.564, 14.328], [1.208, 5.466, 12.15], [6.671, 9.526, 14.858], [2.289, 4.742, 17.695], [4.583, 0.092, 14.734], [10.125, 8.378, 11.167], [7.244, 3.51, 17.579], [8.67, 5.818, 16.092], [5.225, 8.985, 16.729], [9.295, 4.535, 17.807], [8.291, 3.028, 13.824], [3.234, 6.301, 12.097], [7.211, 0.751, 17.999]]}, "structure_after_r2SCAN": {"cell_angstrom": [10.5, 10.5, 29.0], "elements": "O Si O Si O O Si Si O Si O Si O O O O Si O O O O Si Si O O O Si O O O O O Si O O O O Si O O O O Si O O Si Si Si O O O Si O O Si O O O O O O Si Si O O O O O Si Si Si Si O O O O O Hf O Hf O Hf O O O O Hf O O O Hf O O O Hf Hf O O O O O Hf O O O Hf O O O O O Hf Hf Hf Hf Hf Hf O O Hf O O O O Hf Hf O Hf O O Hf O Hf O O O O Hf Hf Hf O O O O Lu O O Rb O Lu O Lu Lu O Rb O O O Lu O Lu O", "tags": "110001111000001110101000011001101010100010010100000011001001111111111100121211121111221212211211111221221222122112122122212212122222111122121211111111111111111111", "positions_angstrom": [[2.693, 10.089, 12.97], [6.337, 2.787, 10.95], [5.775, 4.204, 5.552], [0.482, 7.724, 6.196], [7.397, 4.171, 7.562], [2.573, 3.824, 10.04], [7.375, 0.277, 11.57], [3.252, 10.325, 14.465], [6.958, 3.994, 11.766], [7.151, 4.893, 6.116], [1.87, 5.605, 8.431], [2.647, 4.184, 8.441], [4.549, 8.046, 6.454], [10.038, 4.964, 7.427], [7.214, 2.58, 9.634], [2.437, 7.983, 10.858], [5.698, 7.23, 9.872], [0.224, 9.252, 5.651], [7.314, 7.729, 9.842], [6.677, 8.81, 7.566], [6.234, 1.411, 11.805], [1.114, 0.074, 6.104], [10.056, 5.0, 5.796], [2.691, 8.866, 8.357], [0.391, 0.531, 7.472], [3.806, 4.376, 12.493], [3.54, 3.364, 11.268], [0.072, 7.45, 7.771], [1.223, 1.496, 5.323], [10.226, 5.742, 9.958], [0.772, 0.817, 11.795], [8.544, 4.627, 5.292], [3.237, 8.952, 9.873], [0.797, 4.043, 5.316], [3.018, 2.037, 12.023], [3.434, 2.932, 5.607], [7.234, 10.247, 10.032], [5.918, 7.465, 7.085], [4.088, 4.281, 7.706], [10.306, 6.548, 5.314], [6.602, 7.735, 15.078], [8.363, 1.619, 7.657], [0.286, 5.98, 8.452], [10.37, 3.327, 11.306], [2.669, 10.062, 6.157], [7.893, 4.534, 12.978], [9.507, 0.617, 8.28], [7.537, 9.067, 8.912], [5.611, 6.534, 8.377], [2.092, 7.518, 6.144], [8.942, 9.605, 8.384], [4.738, 3.371, 6.51], [8.76, 1.125, 11.808], [10.028, 1.304, 9.62], [7.131, 2.637, 8.047], [1.788, 3.089, 7.569], [9.118, 5.39, 12.316], [5.706, 2.26, 7.28], [6.842, 6.506, 6.148], [5.905, 2.966, 15.303], [4.839, 8.651, 9.823], [10.089, 1.739, 11.148], [7.861, 7.428, 16.092], [5.095, 6.379, 11.052], [4.87, 3.096, 10.426], [3.916, 6.701, 14.174], [7.326, 9.656, 12.703], [2.95, 10.49, 10.369], [2.373, 0.601, 11.733], [10.434, 4.977, 11.434], [1.808, 2.898, 5.932], [3.081, 8.616, 6.791], [2.435, 1.749, 19.802], [2.376, 10.11, 23.52], [10.388, 9.066, 18.061], [5.876, 10.108, 23.516], [5.572, 9.002, 19.426], [0.718, 7.737, 19.222], [2.264, 9.072, 19.455], [4.127, 3.71, 23.082], [2.447, 1.039, 15.227], [7.816, 2.696, 19.359], [9.357, 1.235, 19.839], [2.422, 6.459, 19.86], [4.129, 5.18, 21.691], [7.629, 5.178, 21.7], [7.981, 2.844, 15.686], [2.385, 7.667, 23.464], [3.056, 3.634, 15.752], [0.626, 5.182, 21.703], [7.626, 3.706, 23.086], [7.15, 7.026, 17.573], [5.851, 1.245, 19.895], [9.376, 7.666, 23.471], [3.799, 7.968, 19.473], [4.293, 2.588, 19.452], [0.888, 6.468, 17.633], [3.758, 7.316, 17.579], [5.934, 6.457, 19.786], [2.38, 4.858, 23.512], [7.631, 2.453, 21.5], [5.95, 5.193, 18.141], [4.135, 7.708, 21.505], [0.619, 2.456, 21.505], [9.284, 6.846, 19.683], [5.879, 6.297, 21.988], [0.624, 10.428, 21.706], [7.63, 7.706, 21.509], [8.523, 8.942, 16.04], [4.125, 10.428, 21.699], [9.375, 4.857, 23.52], [4.264, 2.036, 15.805], [4.661, 7.711, 15.819], [4.128, 8.959, 23.092], [6.038, 10.526, 18.23], [0.626, 8.961, 23.099], [9.377, 6.298, 21.995], [6.116, 3.733, 19.606], [5.878, 2.414, 23.452], [7.627, 8.958, 23.096], [4.126, 2.453, 21.5], [10.741, 1.296, 17.531], [7.629, 10.425, 21.701], [5.878, 7.664, 23.465], [9.204, 10.448, 17.384], [0.625, 3.71, 23.09], [8.454, 0.91, 15.474], [5.878, 1.042, 21.982], [0.629, 7.709, 21.514], [9.375, 10.109, 23.524], [2.375, 1.045, 21.988], [5.874, 4.856, 23.512], [7.463, 7.847, 19.442], [4.073, 4.334, 18.53], [7.847, 9.624, 18.656], [9.797, 3.615, 16.046], [2.375, 2.418, 23.456], [9.375, 1.045, 21.989], [0.541, 2.346, 19.29], [2.38, 6.298, 21.99], [6.941, 5.383, 13.928], [9.373, 2.415, 23.463], [3.157, 8.966, 15.282], [9.505, 3.768, 19.336], [1.078, 2.576, 16.07], [5.033, 5.612, 16.347], [4.541, 1.522, 17.682], [0.637, 7.64, 14.893], [1.27, 3.718, 17.899], [5.016, 4.83, 14.305], [1.21, 5.612, 12.15], [6.957, 9.974, 14.73], [2.709, 5.313, 17.359], [4.77, 0.473, 14.486], [10.038, 8.387, 11.148], [7.562, 4.138, 17.502], [8.975, 6.327, 15.911], [5.599, 9.566, 16.56], [9.703, 5.106, 17.584], [8.397, 3.242, 13.812], [3.218, 6.462, 12.102], [7.546, 1.472, 17.732]]}, "run_times": ["melt and quench of 2 cells with the learned potential PET-MAD, 64 runs (162 atoms): 2,003 to 5,338 s each on 4 vCPUs (AMD EPYC, Intel Xeon).", "r²SCAN relaxation, 128 runs (162 atoms): 145 to 901 s each on 16 vCPUs (AMD EPYC, Intel Xeon).", "HSE06 single point, 4 runs (162 atoms): 586 to 920 s each on 16 vCPUs (AMD EPYC, Intel Xeon)."]}